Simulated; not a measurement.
{"molecule": "Si(allyl)Me3", "what": "The cross section and rate for the ionisation of (allyl)trimethylsilane by electrons, with its polarisability, in the gas", "formula": "C6H14Si", "ligands": {"allyl": "allyl", "Me": "methyl"}, "about": "Each species is calculated as one molecule in vacuum, in its lowest form found. Molecules are chosen to fill series, and some have never been made.", "series": ["The ions of M(allyl)Me3, in the gas", "The ions of SiMe3X, in the gas", "The ions of Si(allyl)X3, in the gas"], "method": {"structure": "The lowest form found of the neutral, a singlet, from starts that the learned potential OrbMol-v2 proposed. It was relaxed in ωB97X-D3(BJ), in PySCF.", "cross_section": "The binary-encounter-Bethe (BEB) model of Kim and Rudd (Phys. Rev. A 50, 3954), a formula with no fitted constant, on the binding and kinetic energies of Hartree–Fock orbitals from PySCF 2.15.1. Those are in def2-TZVP. The level with the largest share (98%) of the orbital that ωB97X-D3(BJ)'s ion lacks is moved to ωB97M-V's vertical ionisation energy, as is any that lies above that, and the others keep Hartree–Fock's energies, which are often too deep. The rates depend strongly on those levels, so they're rougher than the peak. It's the total over all the ions that a collision gives, but leaves out excitation followed by autoionisation. Orbitals of like energies are listed together. Atoms beyond Ne have that basis uncontracted, and SBKJC core potentials, after Huo and Kim (Chem. Phys. Lett. 319, 576). Ionisation from those cores is left out.", "on_G₀W₀'s_levels": "The same sum, on ωB97X-D3(BJ)'s orbitals in that basis, with their binding energies from PySCF's G₀W₀ (density-fitted, by analytic continuation), and with no level moved. Each estimates a band of the photoelectron spectrum, without spin–orbit coupling, though beyond about 20 eV a real band often breaks up into satellites. Levels that DFT puts deeper than 40 eV only keep DFT's energies, and are marked so. A level's make-up is Löwdin's, in the free atoms' orbitals.", "dipole_and_polarisability": "ωB97M-V without its VV10 term, in PySCF, with all electrons in x2c-TZVPPall and diffuse functions. The polarisability is the electronic part alone, from the dipole in small static fields."}, "checks_against_measurements": ["On 13 measured peak cross sections of main-group molecules (etchants, CO2 and halides of Si, Ga, Ge and Sn), BEB on Hartree–Fock's levels is off by a mean of 1.54 Å² (20.6%), and it misses the limits that were set beforehand (20% in values, 50% in their differences, and 85% of those with the right sign). Its mean signed error is -9.8%, and its largest is 3.71 Å². Its differences between related molecules are 38% off, and 10 of the 11 that are clearly not zero have the right sign. On those 13, BEB on G₀W₀'s levels is off by 22.7%, and misses the limits too. On 7 more (alcohols, oxides of nitrogen and C2H2), which are too few to judge, the two are off by 12.5% and 20.6%, or 16.1% and 19.5% with a rough value for SiMe4.", "The rates, and the cross sections away from the peak, aren't checked.", "On 240 measured photoelectron bands up to 20 eV, of 50 small closed-shell molecules with no metal (matched in order), G₀W₀ is off by a mean of 0.24 eV (1.6%) and at most 1.0 eV, which passes the limit of 3% that was set beforehand. On 58 measured first bands of closed shells, many with heavy atoms, G₀W₀ is off by a mean of 0.15 eV (1.3%) and at most 0.5 eV, which passes the limit of 3% that was set beforehand. Radicals' aren't checked.", "On 16 measured polarisabilities (of hydrides, halides, three metallocenes and OsO4), ωB97M-V is off by a mean of 0.31 Å³ (3.6%), which passes the limit of 6% that was set beforehand, as do its trends. It had no case like this one, so this counts as unchecked."], "vertical_ionisation_energy_eV": {"ωB97M-V": 8.88, "PBE0-D3(BJ)": 8.7, "r²SCAN-D4": 8.59, "B2GP-PLYP-D3(BJ)": 8.9, "CCSD(T)": 9.09}, "Hartree–Fock_orbitals_[binding_eV,kinetic_eV,electrons]": [[9.2, 28.3, 2, "moved to the ionisation energy"], [11.6, 28.9, 4], [12.2, 29.2, 2], [13.4, 29.6, 2], [14.2, 28.0, 4], [14.6, 26.3, 4], [15.2, 24.5, 4], [15.5, 23.0, 2], [15.9, 29.8, 2], [16.9, 23.0, 2], [17.4, 24.5, 2], [20.4, 32.3, 2], [24.9, 34.1, 6], [26.3, 29.1, 2], [28.8, 38.1, 2], [305.0, 435.9, 12]], "BEB_cross_section_Å²": {"10 eV": 0.213, "12 eV": 0.671, "15 eV": 2.24, "20 eV": 6.64, "30 eV": 13.1, "50 eV": 18.3, "70 eV": 19.2, "100 eV": 18.6, "200 eV": 14.5, "500 eV": 8.39, "1000 eV": 5.06}, "its_peak": {"eV": 72, "Å²": 19.3}, "BEB_rate_coefficient_for_Maxwellian_electrons_m³_per_s": {"kT = 2 eV": {"value": 4.4e-16, "with_the_methods'_highest_and_lowest_ionisation_energies": [4e-16, 5e-16]}, "kT = 3 eV": {"value": 3.5e-15, "with_the_methods'_highest_and_lowest_ionisation_energies": [3.4e-15, 3.8e-15]}, "kT = 5 eV": {"value": 2.4e-14, "with_the_methods'_highest_and_lowest_ionisation_energies": [2.3e-14, 2.5e-14]}, "kT = 10 eV": {"value": 1.3e-13, "with_the_methods'_highest_and_lowest_ionisation_energies": [1.3e-13, 1.3e-13]}}, "on_G₀W₀'s_levels": {"G₀W₀_levels_[binding_eV,kinetic_eV,electrons,make-up]": [[9.1, 30.1, 2, "87% C 2p"], [10.9, 29.6, 4, "69% C 2p"], [11.4, 30.1, 2, "77% C 2p"], [12.5, 30.0, 2, "57% C 2p, 40% H 1s"], [13.2, 30.6, 2, "63% C 2p, 34% H 1s"], [13.6, 27.3, 4, "59% C 2p, 38% H 1s"], [13.9, 26.6, 2, "61% C 2p, 36% H 1s"], [14.3, 25.1, 4, "60% C 2p, 34% H 1s"], [14.6, 23.2, 2, "60% C 2p, 30% H 1s"], [14.7, 29.3, 2, "70% C 2p, 24% H 1s"], [15.6, 24.5, 2, "63% C 2p, 23% H 1s"], [15.9, 23.6, 2, "65% C 2p"], [18.4, 32.9, 2, "38% C 2p, 32% H 1s"], [21.7, 37.5, 2, "49% C 2s, 26% H 1s"], [22.0, 33.8, 4, "51% C 2s, 37% H 1s"], [23.0, 29.5, 2, "49% C 2s, 30% H 1s"], [24.8, 38.2, 2, "67% C 2s"], [279.0, 435.5, 12, "99% C 1s", "DFT's"]], "BEB_cross_section_Å²": {"10 eV": 0.145, "12 eV": 0.805, "15 eV": 2.95, "20 eV": 8.04, "30 eV": 15.2, "50 eV": 20.6, "70 eV": 21.4, "100 eV": 20.5, "200 eV": 15.9, "500 eV": 9.13, "1000 eV": 5.48}, "its_peak": {"eV": 69, "Å²": 21.4}, "BEB_rate_coefficient_for_Maxwellian_electrons_m³_per_s": {"kT = 2 eV": 5e-16, "kT = 3 eV": 4.2e-15, "kT = 5 eV": 2.9e-14, "kT = 10 eV": 1.5e-13}, "agreement": "Its first level, at 9.14 eV, is 3% above ωB97M-V's vertical ionisation energy. Its peak is 11% above that on Hartree–Fock's levels, and its rate at kT = 3 eV is 20% above theirs."}, "in_ωB97M-V": {"dipole_moment_D": 0.63, "mean_polarisability_Å³": 15.3}, "atoms_in_ωB97X-D3(BJ)_Å": "Si 0.000 0.000 0.000; C -1.405 -1.097 -0.626; C -1.210 -1.477 -2.064; C -0.725 -2.642 -2.505; H -1.448 -1.995 0.014; H -2.355 -0.552 -0.493; H -1.454 -0.701 -2.802; H -0.577 -2.831 -3.572; H -0.463 -3.450 -1.813; C 0.180 1.483 -1.131; H 0.452 1.172 -2.152; H 0.968 2.161 -0.766; H -0.758 2.058 -1.188; C 1.585 -0.994 0.003; H 2.441 -0.377 0.319; H 1.799 -1.387 -1.003; H 1.514 -1.851 0.692; C -0.408 0.571 1.738; H -0.543 -0.287 2.416; H -1.337 1.163 1.754; H 0.399 1.200 2.147", "run_times": ["ωB97X-D3(BJ) relaxations of a neutral species, with its vibrations, and its single points in four functionals and with spin–orbit coupling, and its ions at that structure, its Hartree–Fock orbitals and its dipole in small fields, in PySCF (21 atoms): 620 s on 8 vCPUs (AMD EPYC).", "ωB97X-D3(BJ) single points of a neutral and its cation, with the neutral's Hartree–Fock orbitals and G0W0 levels, in PySCF (21 atoms): 63 s on 8 vCPUs (AMD EPYC)."]}